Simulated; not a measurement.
{"compound": "Zr(C7H13N2)2(NEt2)2", "formula": "C22H46N6Zr", "g_per_mol": 485.9, "ligands_with_charges_guessed_from_their_bond_lengths": {"C7H13N2": "CN=C(C)C=C(C)[N-]C, bound by 2 N", "NEt2": "CC[N-]CC, bound by 1 N"}, "crystal": "The start is a measured structure (at 183 K, Pier Luigi Franceschini et al., 2003, doi:10.1021/ic034328f; COD 4312382). As it's used here, it's in P2_1/c and is made of molecules, with 4 C22H46N6Zr in a primitive cell.", "method": "Plane-wave PAW DFT in VASP 6.6.1, at 520 eV, without spin–orbit coupling. rev-vdW-DF2 relaxed the crystal, with its cell and in its starting symmetry unless a mode at Γ proved clearly unstable, and the free molecule. r²SCAN-D4, r²SCAN+rVV10 and, in all but the dearest crystals, PBE0-D4 are single points on those structures. The compound is taken to stay this crystal and to evaporate whole: melting, other crystal forms, the loss of a ligand and decomposition weren't calculated, so a value doesn't show that it can be sublimed. Each molecule is in a cube that keeps it over 9 Å from its images, with a dipole correction. The crystal's k-mesh is 2×1×1 for its energies, in a primitive cell of 9.3×14.2×19.5 Å, and repeats over at least 10.5 Å for its relaxation. PBE0's exact exchange is cut off at 7 Å in both phases. No larger or smaller molecule was tried in the vapour. Its vibrations weren't calculated, so it has no vapour pressure, and the crystal's stability is untested.", "known_errors": ["In a check against measurements, rev-vdW-DF2 met our marks for enthalpies and temperatures, but missed our mark for changes between like compounds. They're mostly halides, carbonyls, cyclopentadienyls and β-diketonates, with no amide or alkoxide. Some vibrations, single points and gases' shapes were redone after its first scores.", "On 69 measured crystals the enthalpy's mean error was 13% in rev-vdW-DF2, 13% in r²SCAN-D4, 19% in r²SCAN+rVV10 and 11% in PBE0-D4, with biases of +8%, +3%, +17% and +3%. Part of that is the measurements', as two of one compound differ by 13% on average, in the 39 that have several. In rev-vdW-DF2 the change between 92 like pairs was off by 14 kJ/mol (81% of its mean size), with the right sign in 40 of the 53 changes of 10 kJ/mol or more.", "On 29, the kelvins at which a measured pressure is reached were off by 8%, 12%, 8% and 12%, in that order of methods, and the pressures by a mean 1.0, 1.6, 1.0 and 1.7 powers of ten. For the 16 metal-organics, hypothetical packings included, log10 of the calculated pressure over the measured one averaged +1.2, +1.9, +0.1 and +2.4, and 9 M(acac)3's entropies of sublimation were 12 to 20% too high, which r²SCAN+rVV10's high enthalpies offset.", "Hypothetical packings were off by 24% in 25 enthalpies and 15% in 6 temperatures, in rev-vdW-DF2. The worst temperature, ZrBr4's, was off by -44%.", "A second DFT program, our DFT code, repeated 44 early crystals' static energies on the same structures. It differed by a mean 1.5% in r²SCAN+rVV10, but was always lower in rev-vdW-DF2: by 4 to 7% for compounds with carbon, and by up to 18% for halides.", "In small crystals, 680 eV (six tested) or finer grids (five) moved the static energies by 0.6% at most. Another 3 Å on the least vacuum and the mesh's least repeat (eleven) moved them by up to 0.3%, or 2% in SbI3. A larger cell for the vibrations moved six crystals' entropies by up to 1.6%, and their lowest optical modes by up to 7%, but in 39 whose first cell had forces of over 0.04 eV/Å it moved the entropy by up to 6%, and in 17 of those a low mode by 10 to 58%. ", "For a random 30 early molecules of over 35 atoms, a longer search of the gas's shapes, from another seed, gained at most 0.6 kJ/mol (0.3% of the static energy). "], "spin": {"net_unpaired_electrons": "0", "about": "No other spin of the crystal's own molecule was calculated."}, "sublimation": [{"change": "Zr(C7H13N2)2(NEt2)2, crystal → Zr(C7H13N2)2(NEt2)2, gas", "static_energy_kJ_per_mol": {"rev-vdW-DF2": 149.2, "r²SCAN-D4": 130.0, "r²SCAN+rVV10": 154.1, "PBE0-D4": 119.5, "range": "34.6 kJ/mol, 25% of their mean size"}, "enthalpy_at_298_K_kJ_per_mol_guessed_as_2RT_less": {"rev-vdW-DF2": 144.3, "r²SCAN-D4": 125.0, "r²SCAN+rVV10": 149.2, "PBE0-D4": 114.5, "range": "34.7 kJ/mol, 26% of their mean size"}}], "parts_of_the_first_static_energy_kJ_per_mol": {"parting_the_rigid_molecules_in_rev-vdW-DF2": 153.9, "their_relaxing_in_the_gas_in_rev-vdW-DF2": -4.7, "the_D4_term_of_r²SCAN-D4": 91.1, "the_D4_term_of_PBE0-D4": 140.6}, "in_rev-vdW-DF2": {"mean_bonds_Å": {"measured": {"Zr–N": 2.218}, "relaxed_crystal": {"Zr–N": 2.227}, "gas": {"Zr–N": 2.228}}, "crystal": {"density_g_per_cm3": 1.271, "short_contacts_between_molecules_Å": {"C···H": 2.7, "H···H": 2.14, "C···C": 3.48}, "space_group": "P2_1/c", "hall_symbol": "-P 2ybc", "cell_Å_and_degrees": [9.26, 14.228, 20.237, 90.0, 107.733, 90.0], "fractional_sites": "Zr 0.7971 0.7396 0.8420; N 0.9373 0.7188 0.7660; N 0.7524 0.8735 0.7811; N 0.8142 0.5818 0.8445; N 0.5885 0.6955 0.7510; N 0.6629 0.7479 0.9101; N 0.9978 0.7925 0.9144; C 0.7837 0.8163 0.6739; C 0.6940 0.5521 0.7224; C 0.8944 0.7457 0.7001; C 0.7288 0.8814 0.7126; C 0.7834 0.5249 0.7891; C 0.5931 0.6293 0.7053; C 0.9681 0.7034 0.6501; C 0.6411 0.9646 0.6739; C 0.8445 0.4258 0.7974; C 0.4853 0.6333 0.6323; C 0.0686 0.6568 0.7892; C 0.7165 0.9551 0.8172; C 0.8893 0.5404 0.9125; C 0.4593 0.7594 0.7327; C 0.5506 0.6280 0.9723; C 0.5427 0.8839 0.9530; C 0.1369 0.9478 0.9373; C 0.1992 0.7102 0.0089; C 0.5369 0.6834 0.9056; C 0.6806 0.8195 0.9638; C 0.1008 0.8570 0.8945; C 0.0506 0.7662 0.9876; H 0.7533 0.8294 0.6182; H 0.6873 0.5019 0.6808; H 0.0901 0.7206 0.6651; H 0.9153 0.7294 0.5972; H 0.9593 0.6260 0.6496; H 0.5319 0.9732 0.6848; H 0.6186 0.9563 0.6177; H 0.7036 0.0309 0.6898; H 0.9691 0.4244 0.8198; H 0.8142 0.3890 0.7473; H 0.7985 0.3851 0.8329; H 0.3657 0.6286 0.6314; H 0.5074 0.5764 0.6002; H 0.4983 0.7012 0.6083; H 0.0453 0.5865 0.7647; H 0.0982 0.6474 0.8458; H 0.1693 0.6860 0.7779; H 0.7751 0.0194 0.8081; H 0.7544 0.9417 0.8734; H 0.5935 0.9702 0.8014; H 0.9006 0.5941 0.9529; H 0.0044 0.5140 0.9169; H 0.8238 0.4814 0.9246; H 0.4548 0.8035 0.6870; H 0.4665 0.8065 0.7767; H 0.3506 0.7207 0.7208; H 0.6576 0.5877 0.9885; H 0.4557 0.5782 0.9641; H 0.5479 0.6742 0.0156; H 0.5052 0.9112 0.8995; H 0.5715 0.9437 0.9892; H 0.4461 0.8469 0.9622; H 0.0316 0.9838 0.9379; H 0.2017 0.9963 0.9145; H 0.2055 0.9352 0.9916; H 0.2310 0.6910 0.0643; H 0.2937 0.7512 0.0012; H 0.1885 0.6452 0.9781; H 0.5310 0.6335 0.8632; H 0.4265 0.7214 0.8905; H 0.7809 0.8625 0.9654; H 0.7060 0.7874 0.0162; H 0.0476 0.8756 0.8395; H 0.2094 0.8215 0.8968; H 0.9609 0.7240 0.9989; H 0.0649 0.8291 0.0216"}, "gas": {"Zr(C7H13N2)2(NEt2)2": {"search": "The learned potential OrbMol-v2 relaxed 40 shaken starts, with any groups turned, and no other isomer tried. DFT relaxed the shape that it has in the crystal's start, and the potential's lowest. They ended within 0.3 kJ/mol.", "ligand_atoms_at_bonding_distance": "Zr has 6 N", "dipole_D": 1.96, "structure_Å": "Zr -0.318 -0.117 -0.066; N 1.062 0.152 1.779; N -0.612 2.051 0.425; N 1.007 -1.906 -0.343; N 1.461 0.778 -1.255; N -1.364 -0.414 -1.890; N -1.874 -0.779 1.218; C 1.516 2.500 1.477; C 3.139 -0.783 -0.511; C 1.807 1.224 2.019; C 0.319 2.907 0.868; C 2.346 -1.924 -0.315; C 2.734 0.450 -1.076; C 2.993 1.136 2.951; C 0.081 4.395 0.749; C 3.069 -3.233 -0.095; C 3.833 1.381 -1.534; C 1.293 -1.032 2.601; C -1.906 2.602 0.023; C 0.309 -3.191 -0.354; C 1.170 1.941 -2.090; C -1.194 -2.120 -3.748; C -3.187 0.865 -3.078; C -2.761 -3.058 1.843; C -3.477 0.398 2.779; C -0.679 -0.818 -3.122; C -2.803 -0.226 -2.070; C -2.822 -1.848 0.903; C -2.083 -0.200 2.549; H 2.218 3.295 1.730; H 4.215 -0.923 -0.395; H 2.672 0.932 3.986; H 3.565 2.072 2.952; H 3.661 0.311 2.652; H -0.757 4.714 1.390; H -0.183 4.680 -0.283; H 0.971 4.958 1.053; H 2.700 -3.752 0.805; H 4.149 -3.070 0.009; H 2.911 -3.920 -0.943; H 3.847 1.472 -2.633; H 4.817 1.019 -1.212; H 3.677 2.395 -1.129; H 0.520 -1.780 2.374; H 1.233 -0.804 3.681; H 2.280 -1.491 2.406; H -2.365 3.215 0.819; H -2.597 1.777 -0.195; H -1.833 3.227 -0.887; H -0.765 -3.017 -0.503; H 0.430 -3.744 0.596; H 0.653 -3.847 -1.175; H 1.502 2.886 -1.621; H 0.084 2.002 -2.249; H 1.652 1.868 -3.082; H -2.223 -2.026 -4.128; H -1.178 -2.941 -3.013; H -0.554 -2.408 -4.598; H -2.882 0.603 -4.102; H -2.709 1.823 -2.819; H -4.278 1.013 -3.083; H -1.738 -3.463 1.896; H -3.431 -3.856 1.484; H -3.074 -2.800 2.866; H -3.511 0.909 3.754; H -4.268 -0.368 2.781; H -3.720 1.135 1.997; H 0.390 -0.938 -2.885; H -0.733 -0.015 -3.889; H -3.241 0.022 -1.088; H -3.294 -1.174 -2.378; H -2.626 -2.185 -0.129; H -3.865 -1.466 0.893; H -1.330 0.591 2.690; H -1.888 -0.952 3.345"}}}, "run_times": ["r²SCAN single point on a molecule, to choose its spin, in VASP (75 atoms): 58 s on 32 vCPUs (AMD EPYC).", "rev-vdW-DF2 relaxation of a crystal and its cell in VASP (300 atoms): 4,619 s on 32 vCPUs (Intel Xeon).", "single points on a crystal, up to r²SCAN+rVV10, in VASP (300 atoms): 1,160 s on 32 vCPUs (Intel Xeon).", "single points on a crystal, up to PBE0, in VASP (300 atoms): 4,206 s on 32 vCPUs (AMD EPYC).", "rev-vdW-DF2 single point on a molecule in its crystal's shape, in VASP (75 atoms): 130 s on 32 vCPUs (AMD EPYC).", "a search of a molecule's shapes, with the learned potential OrbMol-v2 (75 atoms): 410 s on 8 vCPUs (AMD EPYC).", "rev-vdW-DF2 relaxation of a molecule in VASP, 2 runs (75 atoms): 693 to 841 s each on 32 vCPUs (AMD EPYC, Intel Xeon).", "single points on a molecule, up to r²SCAN+rVV10, in VASP (75 atoms): 492 s on 32 vCPUs (AMD EPYC).", "single points on a molecule, up to PBE0, in VASP (75 atoms): 1,208 s on 32 vCPUs (AMD EPYC)."]}